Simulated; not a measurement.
{"formula": "Mg2Au2Ga3", "space_group": "C2/m", "property": "plasma frequency and Fermi velocity", "method": {"name": "r²SCAN", "program": "The DFT code and BoltzTraP2 26.3.1", "known_error": "In our tests on 28 metals, its plasma frequencies missed the measured ones by 13% in the median and were mostly too high, most of all in the magnets Fe and FeSn, at 1.7 and 2.6 times the measured."}, "notes": ["BoltzTraP2 interpolated the bands from 3473 irreducible k-points. The sums over the Fermi surface are at 300 K, without spin–orbit coupling. The plasma frequency is Drude's, unscreened. All electrons are taken to have one mean free path λ, which isn't calculated. Correlations that make electrons heavier are left out."], "structure": {"cell": {"a": 9.62, "b": 4.175, "c": 6.896, "beta": 112.9}, "sites": [["Mg", "4i", 0.3422, 0, 0.1955], ["Au", "4i", 0.356, 0, 0.7816], ["Ga", "2a", 0, 0, 0], ["Ga", "4i", 0.1115, 0, 0.4457]], "relaxed_in": "r²SCAN", "starting_structure": "a calculated one from the Alexandria database"}, "values": {"plasma_frequency_eV": 6.41, "rms_fermi_velocity_1e5_m_per_s": 10.4, "resistivity_times_mean_free_path_1e-16_ohm_m2": 13.1, "lowest_plasma_frequency_eV": 5.7, "highest_plasma_frequency_eV": 6.77, "resistivity_times_mean_free_path_along_best_axis_1e-16_ohm_m2": 12.1, "resistivity_times_mean_free_path_along_worst_axis_1e-16_ohm_m2": 15.8}, "ground_state": {"method": "r²SCAN", "program": "dft", "energy_above_hull_meV_per_atom": 67, "magnetic_order": "none"}, "notes_on_the_results": {"notes": ["The plasma frequency is 6.77 eV at 10° from c, 6.70 along b and 5.70 at 10° from the normal to the bc plane, with a root mean square of 6.41. On their own k-mesh, these sums have 0.27 states per eV and atom at the Fermi level.", "The resistivity times λ is 15.8 × 10⁻¹⁶ Ω m² at 6° from the normal to the bc plane and 12.1 across that direction, with a harmonic mean of 13.1."]}, "run_times": {"this_property": ["r²SCAN single point with band energies, 8 runs (7 atoms, 400 k-points): from 8 s (bands at 164 k-points) to 20 s (bands at 1,737 k-points) on 16 vCPUs (AMD EPYC), summing to 1.9 min.", "BoltzTraP2, band interpolation and Boltzmann transport, 3 runs (7 atoms, 4 bands): from 11 s (164 irreducible k-points) to 14 s (1,214 irreducible k-points) on 4 vCPUs (AMD EPYC), summing to 37 s.", "BoltzTraP2, band interpolation and Boltzmann transport (7 atoms, 4 bands, 3,473 irreducible k-points): 2.1 min on 32 vCPUs (AMD EPYC).", "Together these used 1.7 vCPU-hours."]}}